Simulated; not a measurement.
{"formula": "CdTe0.371S0.629", "space_group": "F-43m", "property": "random alloy", "of": {"alloy": "CdTe1-xSx", "x": 0.629}, "method": {"name": "r²SCAN+rVV10 on a special quasirandom cell of 70 atoms, at 0 K and without the entropy of mixing; the gap is HSE06's without spin–orbit coupling, self-consistent on one k-point, plus what a dense mesh adds in the end members, and with degenerate band edges averaged", "program": "The DFT code, and icet 4.0 for the arrangement", "known_error": "In our tests on 14 alloys of tetrahedral semiconductors, the gap (with spin–orbit coupling, where that was calculated) was on average 0.2 eV narrower than the measured one (mostly at low temperature); outside the nitrides the bowing was on average 0.1 eV off, and usually too small; and six alloys' interaction parameters lay on average 0.03 eV from those fitted to phase diagrams, usually above."}, "notes": ["The distances are means over each shared site's 4 nearest atoms.", "The formation energy is relative to hcp Cd, orthorhombic S₈ and trigonal Te.", "Our list of phases has no other structure of this formula, so none was compared."], "structure": {"cell": {"a": 6.088}, "sites": [["Cd", "4a", 0, 0, 0], [{"Te": 0.371, "S": 0.629}, "4c", 0.25, 0.25, 0.25]], "relaxed_in": "r²SCAN+rVV10", "starting_structure": "one between the relaxed CdTe and CdS, both begun in the structure of CdTe, which is a measured one from the Crystallography Open Database"}, "values": {"band_gap_eV": 1.63, "band_gap_with_spin_orbit_eV": 1.48, "gap_type": "direct", "valence_top_at": "Γ", "conduction_bottom_at": "Γ", "bowing_at_this_x_eV": 1.28, "bowing_with_spin_orbit_eV": 1.47, "end_members_gaps_in_this_structure_eV": {"CdTe": 1.57, "CdS": 2.14}, "mixing_energy_meV_per_atom": 24.5, "interaction_parameter_eV_per_shared_site": 0.21, "formation_energy_eV_per_atom": -0.66, "density_g_per_cm3": 5.3, "volume_Å3_per_atom": 28.21, "volume_above_vegards_law_percent": -0.6, "mean_nearest_neighbour_distances_Å": {"Cd–Te": 2.8, "Cd–S": 2.55}}, "ground_state": {"method": "r²SCAN+rVV10", "program": "dft", "energy_above_hull_meV_per_atom": 25}, "notes_on_the_results": {"notes": ["The gap with spin–orbit coupling is HSE06's, less the 0.15 eV that the coupling takes from r²SCAN+rVV10's gap in this cell.", "The structure is the supercell's average, in CdTe's symmetry, and the atoms lie up to 0.40 Å from its sites. A learned potential took the relaxation's first steps, and DFT finished it."]}, "run_times": {"this_property": ["r²SCAN+rVV10 single point, 7 runs (2 atoms): from 2 s (9×9×9 k-mesh) to 13 s (5×5×5 k-mesh) on 4 vCPUs, summing to 44 s.", "r²SCAN+rVV10 relaxation, 2 runs (2 atoms): 12 s (5×5×5 k-mesh, 5 steps) and 13 s (6×6×6 k-mesh, 4 steps) on 4 vCPUs (Intel Xeon).", "r²SCAN+rVV10 relaxation (70 atoms, 2×2×2 k-mesh, 4 steps): 5.1 min on 16 vCPUs (AMD EPYC).", "r²SCAN+rVV10 single point with band energies, 6 runs (2 atoms): from 1 s (6×6×6 k-mesh, bands at 2 k-points) to 5 s (6×6×6 k-mesh, bands at 45 k-points) on 4 vCPUs, summing to 19 s.", "r²SCAN+rVV10 single point with band energies (70 atoms, 1 k-point, bands at 1 k-point): 48 s on 16 vCPUs (AMD EPYC).", "r²SCAN+rVV10+SOC single point with band energies, 4 runs (2 atoms): from 5 s (35 k-points, bands at 2 k-points) to 15 s (5×5×5 k-mesh, bands at 6 k-points) on 4 vCPUs, summing to 42 s.", "r²SCAN+rVV10+SOC single point with band energies (70 atoms, 1 k-point, bands at 1 k-point): 15 min on 16 vCPUs (AMD EPYC).", "The learned potential PET-MAD, first guess at the structure, which DFT may not use (2 atoms): 9 s on 4 vCPUs (Intel Xeon).", "The learned potential PET-MAD, relaxations of the shaken end members, with the choice of their supercell (70 atoms): 24 s on 4 vCPUs (Intel Xeon).", "HSE06 single point with band energies, 4 runs (2 atoms, bands at 2 k-points): from 6 s to 18 s (both of those: 35 k-points) on 16 vCPUs (AMD EPYC), summing to 44 s.", "icet and the learned potential PET-MAD, search for a special quasirandom structure, and its relaxation to start DFT from (70 atoms): 39 s on 4 vCPUs (Intel Xeon).", "HSE06 single point with unfolded bands (70 atoms, 1 k-point, bands at 1 k-point): 10 min on 16 vCPUs (AMD EPYC).", "Together these used 8.7 vCPU-hours.", "Of these, the runs added for a random alloy's supercell used 8.6 vCPU-hours.", "Its runs, timed or not, include those on its pure end members."]}}